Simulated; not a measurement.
{"formula": "GeP2Se6", "space_group": "R3", "property": "effective masses", "method": {"name": "r²SCAN+rVV10 without spin–orbit coupling or phonons, as the bare bands' conductivity masses, averaged over each edge's carriers at 300 K", "program": "The DFT code and BoltzTraP2 26.3.1"}, "notes": ["A carrier's mass is the harmonic mean over directions.", "The distance to the next band is the least at one k-point, among the states within 0.1 eV of the edge.", "Coordinates of k are in the reciprocal axes of the conventional cell."], "caution": "Some of these results are doubtful; see the notes after them.", "structure": {"cell": {"a": 6.245, "c": 19.825}, "sites": [["Ge", "3a", 0, 0, 0], ["P", "3a", 0, 0, 0.2759], ["P", "3a", 0, 0, 0.3878], ["Se", "9b", 0.0048, 0.3181, 0.084], ["Se", "9b", 0.005, 0.6907, 0.9147]], "relaxed_in": "r²SCAN+rVV10", "starting_structure": "a calculated one from the Alexandria database"}, "values": {"electron_mass_mₑ": 0.23, "electron_masses_by_direction_mₑ": {"in the ab plane": 0.2, "along c": 0.34}, "electron_density_of_states_mass_mₑ": 0.22, "effective_density_of_conduction_states_at_300_K_per_cm3": 2.5e+18, "conduction_bottom_at": "Γ", "distance_to_the_next_conduction_band_eV": 2.21, "hole_mass_mₑ": 1.5, "hole_masses_by_direction_mₑ": {"in the ab plane": 1.0, "along c": 17}, "hole_density_of_states_mass_mₑ": 5.4, "effective_density_of_valence_states_at_300_K_per_cm3": 3.1e+20, "valence_top_at": "near k = (0.32, 0.34, 0.5)", "distance_to_the_next_valence_band_eV": 0.02}, "ground_state": {"method": "r²SCAN+rVV10", "program": "dft", "energy_above_hull_meV_per_atom": 5, "magnetic_order": "none"}, "notes_on_the_results": {"notes": ["The gap of these bands, 0.59 eV, is well under HSE06's with spin–orbit coupling, 1.00, so a light band's mass is probably too light.", "The remaining notes are on the crystal's structure and ground state.", "At its size, the gap in r²SCAN+rVV10 is typically 20 to 40% too narrow, by our tests, and can be under half the real one."], "on_the_method": {"known_error": "These bands' gap is far from HSE06's, which our tests don't cover, and a light band's mass can then be off by a factor of two or more."}}, "run_times": {"this_property": ["r²SCAN+rVV10 single point with band energies, 2 runs (9 atoms, 100 k-points): 15 s (bands at 1 k-point) and 24 s (bands at 43 k-points) on 4 vCPUs (AMD EPYC).", "r²SCAN+rVV10 single point with band energies, 5 runs (9 atoms, 100 k-points): from 15 s (bands at 173 k-points) to 32 s (bands at 320 k-points) on 16 vCPUs (AMD EPYC), summing to 2.0 min.", "BoltzTraP2, band interpolation and Boltzmann transport (9 atoms, 5 bands, 720 irreducible k-points): 26 s on 4 vCPUs (AMD EPYC).", "Together these used 36 vCPU-minutes."]}}